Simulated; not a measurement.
{"formula": "Zr2Co2In", "space_group": "Cmmm", "property": "plasma frequency and Fermi velocity", "method": {"name": "r²SCAN", "program": "The DFT code and BoltzTraP2 26.3.1", "known_error": "In our tests on 28 metals, its plasma frequencies missed the measured ones by 13% in the median and were mostly too high, most of all in the magnets Fe and FeSn, at 1.7 and 2.6 times the measured."}, "notes": ["BoltzTraP2 interpolated the bands from 833 irreducible k-points. The sums over the Fermi surface are at 300 K, without spin–orbit coupling. The plasma frequency is Drude's, unscreened. All electrons are taken to have one mean free path λ, which isn't calculated. Correlations that make electrons heavier are left out.", "These are the figures of the magnetic order that is given, and can change much with that order.", "The remaining notes are on the crystal's structure and ground state.", "r²SCAN puts the magnetic metals Cr, Fe and Co too low in energy beside many of their compounds, so one that has been made can seem unstable, most of all where that element is among its competing phases.", "A non-collinear magnetic order, of which none was calculated, may be lower.", "r²SCAN can give a metal moments that are too large, or that the real one lacks, and can choose the wrong order."], "caution": "The crystal's structure or ground state is in some doubt; see the notes after the results.", "structure": {"cell": {"a": 3.892, "b": 13.665, "c": 3.332}, "sites": [["Zr", "4i", 0, 0.1412, 0], ["Co", "4j", 0, 0.3017, 0.5], ["In", "2c", 0.5, 0, 0.5]], "relaxed_in": "r²SCAN", "starting_structure": "a calculated one from the Alexandria database"}, "values": {"plasma_frequency_eV": 2.8, "rms_fermi_velocity_1e5_m_per_s": 3.25, "resistivity_times_mean_free_path_1e-16_ohm_m2": 21.7, "lowest_plasma_frequency_eV": 1.81, "highest_plasma_frequency_eV": 3.68, "resistivity_times_mean_free_path_along_best_axis_1e-16_ohm_m2": 13.1, "resistivity_times_mean_free_path_along_worst_axis_1e-16_ohm_m2": 43.3}, "ground_state": {"method": "r²SCAN", "program": "dft", "energy_above_hull_meV_per_atom": 27, "magnetic_order": "antiferromagnetic"}, "notes_on_the_results": {"notes": ["The plasma frequency is 3.68 eV along c, 2.58 along a and 1.81 along b, with a root mean square of 2.80. On their own k-mesh, these sums have 0.50 states per eV and atom at the Fermi level.", "The resistivity times λ is 13.1 × 10⁻¹⁶ Ω m² along c, 25.9 along a and 43.3 along b, with a harmonic mean of 21.7.", "The remaining notes are on the crystal's structure and ground state.", "Another structure of this formula, one from the Materials Project in space group P4/mbm, lies 26 meV per atom below the crystal.", "In its magnetic order, a distortion strains the crystal by up to 0.5% and shifts atoms by up to 0.03 Å, which is averaged out in the structure that is given."]}, "run_times": {"this_property": ["r²SCAN single point with band energies, 6 runs (10 atoms, 640 k-points, spin-polarised): from 28 s (bands at 121 k-points) to 38 s (bands at 315 k-points) on 16 vCPUs (AMD EPYC), summing to 3.4 min.", "BoltzTraP2, band interpolation and Boltzmann transport, 3 runs (10 atoms, 14 bands): from 4 s (121 irreducible k-points) to 7 s (833 irreducible k-points) on 4 vCPUs (AMD EPYC), summing to 16 s.", "Together these used 56 vCPU-minutes."]}}